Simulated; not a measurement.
{"formula": "ZnS", "space_group": "P3m1", "property": "spin–orbit splittings at the band edges", "method": {"name": "r²SCAN with spin–orbit coupling", "program": "dft", "known_error": "In our tests on 11 semiconductors with no atom heavier than tellurium, r²SCAN's split-off energies were typically 5% under the measured ones (in Carrier and Wei, arXiv:cond-mat/0403409), while its gaps are usually too narrow, and its spin splittings have had only one test against measurement (Sakano et al., arXiv:1205.3005)."}, "notes": ["The bands, and so the gap, were made self-consistent with spin–orbit coupling, with no atom moved.", "The remaining notes are on the crystal's structure and ground state.", "The gap in r²SCAN is typically 20 to 30% too narrow, by our tests."], "structure": {"cell": {"a": 3.81, "c": 62.266}, "sites": [["Zn", "1a", 0, 0, 0], ["Zn", "1a", 0, 0, 0.1001], ["Zn", "1a", 0, 0, 0.2501], ["Zn", "1a", 0, 0, 0.4001], ["Zn", "1a", 0, 0, 0.55], ["Zn", "1a", 0, 0, 0.6501], ["Zn", "1a", 0, 0, 0.8], ["Zn", "1b", "1/3", "2/3", 0.05], ["Zn", "1b", "1/3", "2/3", 0.2], ["Zn", "1b", "1/3", "2/3", 0.3001], ["Zn", "1b", "1/3", "2/3", 0.45], ["Zn", "1b", "1/3", "2/3", 0.6], ["Zn", "1b", "1/3", "2/3", 0.75], ["Zn", "1b", "1/3", "2/3", 0.9], ["Zn", "1c", "2/3", "1/3", 0.1501], ["Zn", "1c", "2/3", "1/3", 0.3501], ["Zn", "1c", "2/3", "1/3", 0.5], ["Zn", "1c", "2/3", "1/3", 0.7], ["Zn", "1c", "2/3", "1/3", 0.8499], ["Zn", "1c", "2/3", "1/3", 0.95], ["S", "1a", 0, 0, 0.0375], ["S", "1a", 0, 0, 0.1376], ["S", "1a", 0, 0, 0.2876], ["S", "1a", 0, 0, 0.4375], ["S", "1a", 0, 0, 0.5874], ["S", "1a", 0, 0, 0.6875], ["S", "1a", 0, 0, 0.8375], ["S", "1b", "1/3", "2/3", 0.0876], ["S", "1b", "1/3", "2/3", 0.2375], ["S", "1b", "1/3", "2/3", 0.3376], ["S", "1b", "1/3", "2/3", 0.4875], ["S", "1b", "1/3", "2/3", 0.6376], ["S", "1b", "1/3", "2/3", 0.7875], ["S", "1b", "1/3", "2/3", 0.9375], ["S", "1c", "2/3", "1/3", 0.1875], ["S", "1c", "2/3", "1/3", 0.3876], ["S", "1c", "2/3", "1/3", 0.5375], ["S", "1c", "2/3", "1/3", 0.7375], ["S", "1c", "2/3", "1/3", 0.8874], ["S", "1c", "2/3", "1/3", 0.9875]], "relaxed_in": "r²SCAN", "starting_structure": "a calculated one from the Materials Project"}, "values": {"r²SCAN_gap_without_the_coupling_eV": 2.72, "r²SCAN_gap_with_the_coupling_eV": 2.7, "valence_top_at": "Γ", "conduction_bottom_at": "Γ", "valence_spin_splitting_meV": 0, "valence_spin_splitting_coefficient_α_eV_Å": "under 0.05", "conduction_spin_splitting_meV": 0, "conduction_spin_splitting_coefficient_α_eV_Å": "under 0.05"}, "measured": ["Measured on ZnS (phase not stated): band gap 3.6 eV (300 K).", "Measured on ZnS (cubic, F-43m): band gap 3.8 eV (single crystal)."], "ground_state": {"method": "r²SCAN", "program": "dft", "energy_above_hull_meV_per_atom": 0, "magnetic_order": "none"}, "notes_on_the_results": {"notes": ["Without the coupling, the conduction edge at Γ has three levels within 190 meV. With it, the second pair of levels there lies 181 meV higher than the first, and the third 190 meV higher. The closest fit to one threefold level has a split-off energy of under 1 meV. That doesn't count as a value, since unrelated levels can fit so small an energy by chance.", "Without the coupling, the valence edge isn't a threefold level that lies clear of the other bands, so it gets no split-off energy.", "Spins at the valence edge: the band's two branches lie within 1 meV of each other. Near Γ they have no splitting that is linear in k, or one with a coefficient under 0.05 eV Å.", "Spins at the conduction edge: the band's two branches lie within 1 meV of each other. Near Γ they have no splitting that is linear in k, or one with a coefficient under 0.05 eV Å."]}, "run_times": {"this_property": ["r²SCAN+SOC single point with band energies (40 atoms, 36 k-points, with a search for the band edges over many further k-points): 6.2 min on 16 vCPUs (Intel Xeon)."]}}